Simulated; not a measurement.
{"step": "As–As + H₂O → As–OH + H–As", "site": "one of the stack's own As–As bonds", "place": "1.0 Å into the GaAs from interface 1, the upper As-terminated (001) face of GaAs under Al₂O₃", "stack": "Al₂O₃ on As-terminated GaAs(001)", "series": ["the reactions of one bond (at As97–As100, one of the stack's own As–As bonds) in a stack of Al₂O₃ on As-terminated GaAs(001), by the reagent"], "model": "The clean cell has 242 atoms and is 11.3 × 11.3 Å in the plane. It repeats 19 Å of GaAs and 12 Å of amorphous Al₂O₃, with no vacuum. The cell is a periodic stack of 19 Å of GaAs(001), at its own r²SCAN lattice in the plane, and 12 Å of amorphous Al₂O₃, of about 3.1 g/cm³. The channel's two faces have 12 As–Al and 4 As–H bonds, and 4 As–As between their own atoms. The film has just enough oxygen to close every shell. The learned potentials NEP89 and PET-MAD melted the film and cooled it over about 110 ps, with restraints that kept the faces' chosen bonds, the layers and a small dipole, and kept it from crystallising. It was chosen from several such quenches for a clean gap and a weak field in the channel, in r²SCAN. r²SCAN made and undid 24 defects in it, to let it settle, and relaxed its atoms and its period. A real interface has many local structures, and this is only one model. Its faces' As was allowed to bond to the film's metal but not to O, which sets a large dipole. Eight As atoms there are threefold. In HSE06 the film's bands, and probably its defects' levels with them, lie 1.0 eV lower against the channel than on a cation-terminated (001) face, and the barrier for electrons is 0.4 eV in place of 1.4. Measured barriers are nearer the latter.", "method": "Plane-wave PAW DFT in our DFT code, with waves that fade out about a cutoff of 510 eV and end at 561, the one k-point (¼, ¼, ¼) and 0.01 eV of Gaussian smearing. A model of springs sketched routes for this step, with its possible partners and the sides from which they meet. A learned potential followed those, and proposed 4 routes. The meta-GGA r²SCAN took a single point at each one's top, and relaxed the ends of each, with all atoms free in a fixed lattice. It ran a climbing-image nudged elastic band of five inner images on 2 of them, and the one with about the lowest top is given, with a preference for the named bonds and for low ends. The screened hybrid HSE06 then relaxed that route's ends and band again. The values in the double range-separated hybrid HISS are single points on HSE06's structures. The values in r²SCAN+rVV10 and the GGA RPBE are single points on r²SCAN's structures. The periodic images of each stage's fitted dipole are removed by this study's own model of layered dielectrics. Every functional's start, top and end were solved with a search for lower electronic states. This is one step at one site of one model, and another mechanism can be lower. The energies have no vibrations, tunnelling or temperature.", "known_errors": "Against 10 measured activation energies of H₂'s reaction with dangling bonds and of the H's loss, with zero-point terms, HSE06 was 0.35 eV off on average (16% of their size). That missed our marks, but beat predicting no change between like cases. The others' mean misses were: HISS 0.36 eV (17%), r²SCAN 0.39 eV (18%). At the Si and Ge of a channel, its barriers counted from H₂ in the gas were on average 0.33 eV too low (21%), and its energies to free an H atom 0.48 eV too high (18%). Some of the measured barriers count from H₂ dissolved in the oxide, which could move that first error by 0.1 eV (6%) either way. Those are all in Si, SiGe, SiC or SiO₂, and no other material's, passivant's or step's energy was checked. In 162 cases drawn at random, a wider search from another seed found a top over 0.1 eV lower in r²SCAN for 11, by up to 1.05 eV (65% of its barrier). In 124 cases, VASP's r²SCAN barrier on the same structures differed by 0.01 eV on average (0.9%).", "notes": ["In HSE06 and r²SCAN the program warned that an end may lie above its minimum, which would make the barrier from it too low.", "In r²SCAN the path passes a well of at least 0.26 eV, so it is more than one step, and only one of its tops was climbed."], "conventions": "The reaction energy is the end's less the start's. Each is this route's own local minimum, with the reactants or the products side by side, and their lowest form can lie well under it. Atoms keep their numbers in the clean stack, but for added ones and the site's own H, which follow those, and z runs across the layers. Each near atom is given in one periodic image, so a bond may cross the cell's edge. An IAO charge is an atom's charge in our DFT code's intrinsic atomic orbitals.", "bonds_in_HSE06": {"broken": ["As97–As100", "As100–Al242", "Al134–O243", "O243–H245"], "formed": ["As97–H245", "As100–O243", "Al242–O243"]}, "barrier_eV": {"HSE06": 1.91, "HISS": 2.04, "r²SCAN": 1.64, "r²SCAN+rVV10": 1.63, "RPBE": 1.44}, "reverse_barrier_eV": {"HSE06": 0.58, "HISS": 0.69, "r²SCAN": 0.38, "r²SCAN+rVV10": 0.37, "RPBE": 0.29}, "reaction_energy_eV": {"HSE06": 1.33, "HISS": 1.35, "r²SCAN": 1.26, "r²SCAN+rVV10": 1.26, "RPBE": 1.16}, "eV over the neutral site alone and H₂O in the gas": {"start": {"HSE06": -0.24, "HISS": -0.42, "r²SCAN": -0.45, "r²SCAN+rVV10": -0.66, "RPBE": 0.57}, "top": {"HSE06": 1.67, "HISS": 1.62, "r²SCAN": 1.19, "r²SCAN+rVV10": 0.97, "RPBE": 2.01}, "end": {"HSE06": 1.09, "HISS": 0.93, "r²SCAN": 0.81, "r²SCAN+rVV10": 0.6, "RPBE": 1.73}}, "agreement_of_the_functionals": {"spread_of_the_barrier": "0.60 eV, or 31% of HSE06's barrier", "all_give_the_reaction_energy_one_sign": true}, "paths": {"HSE06": {"distance_along_it_angstrom": [0.0, 2.29, 3.88, 5.65, 8.08, 9.47, 12.09], "uncorrected_energy_eV": [0.0, 0.68, 0.6, 0.67, 0.9, 1.91, 1.33], "lengths_angstrom": {"As97–As100": [2.56, 2.53, 3.08, 5.34, 3.7, 4.13, 4.74], "As97–H245": [2.84, 1.59, 1.51, 1.53, 1.69, 1.53, 1.54], "As100–Al242": [2.44, 2.49, 2.47, 2.45, 2.49, 2.54, 3.21], "As100–O243": [3.28, 2.99, 2.87, 3.35, 2.98, 2.41, 1.92], "Al134–O243": [1.87, 1.82, 1.83, 1.88, 1.85, 2.79, 3.74], "Al242–O243": [3.03, 2.13, 1.98, 1.92, 1.95, 1.8, 1.75], "O243–H245": [0.98, 1.49, 2.65, 2.65, 2.44, 2.25, 2.31]}}, "r²SCAN": {"distance_along_it_angstrom": [0.0, 1.59, 3.71, 5.45, 7.4, 8.88, 11.25], "uncorrected_energy_eV": [0.0, 0.26, 0.06, 0.76, 0.5, 1.64, 1.27], "lengths_angstrom": {"As97–As100": [2.59, 2.61, 2.78, 4.81, 3.62, 4.3, 4.75], "As97–H245": [2.86, 2.06, 1.53, 1.53, 1.73, 1.52, 1.54], "As100–Al242": [2.44, 2.48, 2.48, 2.46, 2.49, 2.56, 3.18], "As100–O243": [3.28, 3.08, 2.87, 3.22, 3.0, 2.36, 1.94], "Al134–O243": [1.87, 1.87, 1.84, 1.87, 1.87, 2.95, 3.71], "Al242–O243": [3.03, 2.53, 1.97, 1.93, 1.95, 1.8, 1.75], "O243–H245": [0.99, 1.0, 2.73, 2.36, 2.52, 2.2, 2.3]}}}, "hydrogen's_vibrations_in_r²SCAN": {"moving_atoms_with_all_others_held": ["H245"], "harmonic_modes_per_cm": {"start": [565, 1158, 3168], "top": [522, 743, 2086], "end": [460, 859, 2060]}, "note": "The top's unstable mode needs atoms that are held here, so it isn't among these, and the top's zero-point term keeps a mode too many.", "zero_point_energy_to_add_eV": {"barrier": {"H": -0.096, "D": -0.068}, "reverse_barrier": {"H": -0.002, "D": -0.001}, "reaction_energy": {"H": -0.094, "D": -0.066}}}, "rates": {"about": "Estimates as (kT/h) exp(−barrier/kT), with any zero-point term above, and with no entropy or tunnelling. They are for atoms that already lie as at that end, so the supply of a reactant isn't in them. A barrier under 0.15 eV has none, nor has a path with no top between its ends, or an end that is held or that lies over a dip. The isotope ratio is from the harmonic partition functions of the modes above. An error of 0.1 eV is a factor of 18 at 125 °C, and of 6 at 400 °C.", "forward at 125 °C": {"log10_per_second": {"HSE06": -10.0, "HISS": -11.7, "r²SCAN": -6.6, "r²SCAN+rVV10": -6.5, "RPBE": -4.1}, "spread_in_decades": 7.6, "rate_over_that_with_D_for_every_moving_H": 2.1}, "forward at 400 °C": {"log10_per_second": {"HSE06": -0.4, "HISS": -1.4, "r²SCAN": 1.6, "r²SCAN+rVV10": 1.7, "RPBE": 3.1}, "spread_in_decades": 4.5, "rate_over_that_with_D_for_every_moving_H": 1.5}, "reverse at 125 °C": {"log10_per_second": {"HSE06": 5.6, "HISS": 4.2, "r²SCAN": 8.1, "r²SCAN+rVV10": 8.3, "RPBE": 9.3}, "spread_in_decades": 5.1, "rate_over_that_with_D_for_every_moving_H": 1.0}, "reverse at 400 °C": {"log10_per_second": {"HSE06": 8.8, "HISS": 8.0, "r²SCAN": 10.3, "r²SCAN+rVV10": 10.4, "RPBE": 11.0}, "spread_in_decades": 3.0, "rate_over_that_with_D_for_every_moving_H": 1.0}}, "electrons_in_HSE06": {"gap of GaAs, eV": 1.25, "start": {"iao_charges": {"O243": -0.65, "H244": 0.36, "H245": 0.37, "As97": -0.1, "As100": -0.11}}, "top": {"iao_charges": {"O243": -0.78, "H244": 0.36, "H245": -0.01, "As97": -0.06, "As100": 0.13}, "localised orbitals over the valence edge of GaAs": [{"eV": 0.38, "spin": "both", "filling": 0.0, "largest_shares": {"As100": 0.47, "O243": 0.08}}]}, "end": {"iao_charges": {"O243": -0.73, "H244": 0.36, "H245": -0.04, "As97": -0.12, "As100": 0.17}}}, "ends_in_HSE06": {"start": [{"atom": "O243", "bonds_angstrom": {"H245": 0.981, "H244": 0.989, "Al134": 1.871}, "bond_angles_degrees": [106.8, 111.6, 118.0]}, {"atom": "H244", "bonds_angstrom": {"O243": 0.989}}, {"atom": "H245", "bonds_angstrom": {"O243": 0.981}}, {"atom": "As97", "bonds_angstrom": {"Ga89": 2.466, "As100": 2.556, "Ga90": 2.558}, "bond_angles_degrees": [101.0, 101.7, 101.7]}, {"atom": "As100", "bonds_angstrom": {"Al242": 2.44, "Ga92": 2.518, "Ga93": 2.533, "As97": 2.556}, "bond_angles_degrees": [95.6, 107.4, 108.7, 108.9, 111.8, 123.9]}], "end": [{"atom": "O243", "bonds_angstrom": {"H244": 0.984, "Al242": 1.751, "As100": 1.924}, "bond_angles_degrees": [114.1, 118.6, 121.6]}, {"atom": "H244", "bonds_angstrom": {"O243": 0.984}}, {"atom": "H245", "bonds_angstrom": {"As97": 1.539}}, {"atom": "As97", "bonds_angstrom": {"H245": 1.539, "Ga89": 2.475, "Ga90": 2.526}, "bond_angles_degrees": [75.6, 87.7, 105.8]}, {"atom": "As100", "bonds_angstrom": {"O243": 1.924, "Ga92": 2.434, "Ga93": 2.449}, "bond_angles_degrees": [85.7, 106.9, 112.7]}]}, "near_atoms_in_HSE06_angstrom": {"start": {"H245": [1.54, 2.81, 1.18], "As97": [-0.37, 0.95, 0.21], "O243": [2.14, 2.1, 1.49], "Ga89": [-2.09, -0.04, -1.25], "As100": [1.52, -0.76, 0.01], "H244": [2.98, 2.2, 0.97], "Ga90": [0.52, 2.85, -1.25], "O155": [0.38, -0.73, 3.06], "As83": [-0.81, -1.5, -2.71], "Ga92": [0.69, -2.76, -1.26], "Al242": [2.07, -0.79, 2.39], "Al127": [-0.74, 0.86, 3.4], "As82": [2.06, 1.54, -2.68], "Ga93": [3.5, 0.18, -1.26], "O183": [0.47, 2.27, 3.3], "H106": [4.12, 2.66, 0.26], "O176": [-1.98, 2.24, 3.56], "Al134": [2.26, 2.07, 3.36], "O188": [3.22, 0.47, 3.09], "O189": [2.85, -2.35, 2.87], "As98": [1.43, 4.8, 0.16], "As101": [5.04, 1.37, 0.28], "As102": [-3.35, 3.92, 0.32], "Al135": [-0.69, 3.54, 3.91], "As84": [2.12, -4.16, -2.67], "As87": [4.84, -1.46, -2.53], "O112": [3.32, 3.56, 3.38], "Al192": [4.19, -3.67, 2.62], "O139": [0.65, 4.96, 3.73], "As103": [4.89, -4.36, 0.4], "Al234": [5.06, 3.35, 3.75]}, "top, those over 0.1 Å from the start": {"H245": [0.0, 0.0, 0.0], "As97": [-0.9, 1.2, 0.34], "O243": [1.83, 0.58, 1.17], "Ga89": [-2.34, 0.04, -1.23], "As100": [2.21, -1.5, 0.01], "H244": [2.6, 1.05, 0.81], "Ga90": [0.46, 2.79, -1.06], "As83": [-0.9, -1.47, -2.59], "Ga92": [0.61, -2.88, -1.29], "Al242": [2.16, -0.68, 2.41], "Al127": [-0.69, 0.89, 3.26], "As82": [1.98, 1.4, -2.51], "Ga93": [3.66, 0.01, -1.32], "O183": [0.57, 2.29, 3.18], "H106": [3.78, 2.44, 0.39], "Al134": [2.29, 2.07, 3.47], "O188": [3.31, 0.59, 3.21], "O189": [2.94, -2.25, 3.05], "As98": [1.44, 4.66, 0.31], "As101": [4.91, 1.34, 0.34], "As102": [-3.47, 3.92, 0.32], "As84": [2.08, -4.26, -2.69], "As87": [4.94, -1.57, -2.64], "As103": [4.79, -4.32, 0.4]}, "end, those over 0.1 Å from the start": {"H245": [0.06, 0.12, -0.15], "As97": [-0.84, 1.27, 0.33], "O243": [1.89, -0.61, 1.05], "Ga89": [-2.27, -0.01, -1.24], "As100": [2.61, -1.96, -0.1], "H244": [1.1, -0.14, 0.69], "Ga90": [0.54, 2.82, -1.11], "O155": [0.32, -0.67, 3.12], "As83": [-0.82, -1.51, -2.56], "Ga92": [0.73, -2.94, -1.3], "Al242": [2.08, -0.69, 2.79], "As82": [2.04, 1.36, -2.49], "Ga93": [3.65, -0.11, -1.32], "O183": [0.53, 2.31, 3.18], "H106": [3.69, 2.27, 0.53], "Al134": [2.25, 2.19, 3.52], "O188": [3.16, 0.7, 3.14], "O189": [2.89, -2.25, 3.08], "As98": [1.52, 4.64, 0.31], "As101": [4.84, 1.23, 0.42], "As102": [-3.36, 3.82, 0.38], "As84": [2.14, -4.33, -2.73], "As87": [5.02, -1.58, -2.68]}}, "other_routes_in_r²SCAN": ["Its top lies 1.11 eV under the given one's, and in it As97–As102 also forms and As97–O243 doesn't change as named."], "run_times": ["r²SCAN relaxation in our DFT code (242 atoms): 146 s on 16 vCPUs (AMD EPYC).", "r²SCAN single point with a search for lower states in our DFT code, 4 runs (242 to 245 atoms): 100 to 264 s each on 32 vCPUs (AMD EPYC).", "sketches of the reaction's routes from a model of springs: 4 s on 2 vCPUs (AMD EPYC).", "searches for saddles and their ends with a learned potential, and not DFT (245 atoms): 58 s on one shared H100.", "r²SCAN single point in our DFT code, 4 runs (245 atoms): 48 to 129 s each on 16 vCPUs (AMD EPYC, AMD EPYC 9R45, Intel Xeon Platinum 8488C).", "r²SCAN relaxation of a reaction's end in our DFT code, 8 runs (245 atoms): 191 to 1,119 s each on 16 vCPUs (AMD EPYC, Intel Xeon).", "r²SCAN elastic band in our DFT code, 2 runs (245 atoms): 1,054 to 1,109 s each on 32 vCPUs (AMD EPYC, AMD EPYC 9755).", "HSE06 relaxation in our DFT code (242 atoms): 32 s on one H200.", "HSE06 single point with a search for lower states in our DFT code (242 atoms): 48 s on one H200.", "HSE06 relaxation of a reaction's end in our DFT code (245 atoms): 298 s on 32 vCPUs (AMD EPYC).", "HSE06 relaxation of a reaction's end in our DFT code (245 atoms): 22 s on one H100.", "HSE06 elastic band in our DFT code (245 atoms): 200 s on one H100.", "HSE06 single point with a search for lower states in our DFT code, 3 runs (245 atoms): 983 to 1,195 s each on 32 vCPUs (AMD EPYC, Intel Xeon).", "HISS single point with a search for lower states in our DFT code, 3 runs (245 atoms): 869 to 1,681 s each on 32 vCPUs (AMD EPYC, Intel Xeon).", "HISS single point with a search for lower states in our DFT code (242 atoms): 74 s on one H200.", "RPBE single point with a search for lower states in our DFT code, 4 runs (242 to 245 atoms): 76 to 378 s each on 32 vCPUs (AMD EPYC, Intel Xeon).", "r²SCAN+rVV10 single point with a search for lower states in our DFT code, 4 runs (242 to 245 atoms): 139 to 376 s each on 32 vCPUs (AMD EPYC, AMD EPYC 9755, Intel Xeon).", "r²SCAN displacements of hydrogen in our DFT code, 3 runs (245 atoms): 299 to 808 s each on 16 vCPUs (AMD EPYC, Intel Xeon)."]}